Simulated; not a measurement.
{"formula": "SrRhCuH6", "space_group": "P312", "property": "relaxed structure and formation energy", "method": {"name": "r²SCAN", "program": "dft", "known_error": "On compounds other than oxides and halides in our tests, it missed measured formation enthalpies by 0.06 eV per atom and volumes by 1.6% on average. Its competing phases and elements may have used any of our builds. Put on one zero, their energies agreed within 0.13 meV per atom in nine of ten, but about one magnetic run in fifty ended in another state."}, "notes": ["A learned potential took the relaxation's first steps, and DFT finished it. No distortion of lower symmetry was looked for, except any that an order of spins or orbitals brings, so the crystal may be unstable against one.", "The hull is built from a list of measured and predicted phases of these elements, in the same method. Most of those were relaxed by a learned potential and then loosely by DFT, which in a few left the potential's cell as it was.", "In our tests the cohesive energies of 22 transition metals missed by 0.4 eV per atom on average, and a compound carries its elements' errors in proportion.", "The formation energy leaves out zero-point energy, which matters with so much hydrogen.", "The formation energy is relative to fcc Sr (ferromagnetic in r²SCAN, unlike the real metal; the moments lower that metal by about 8 meV per Sr atom), fcc Rh, fcc Cu and H₂ molecules.", "Our list of phases has no other structure of this formula, so none was compared."], "caution": "Some of these results are doubtful; see the notes after them.", "structure": {"cell": {"a": 4.75, "c": 4.766}, "sites": [["Sr", "1a", 0, 0, 0], ["Rh", "1d", "1/3", "2/3", 0.5], ["Cu", "1f", "2/3", "1/3", 0.5], ["H", "6l", 0.0176, 0.4105, 0.3018]], "relaxed_in": "r²SCAN", "before_relaxation": {"source": "a calculated one from the Alexandria database", "space_group": "P312", "cell": {"a": 4.79, "c": 4.764}, "sites": [["Sr", "1a", 0, 0, 0], ["Rh", "1d", "1/3", "2/3", 0.5], ["Cu", "1f", "2/3", "1/3", 0.5], ["H", "6l", 0.0168, 0.4126, 0.2989]]}}, "values": {"formation_energy_eV_per_atom": -0.346, "energy_above_hull_meV_per_atom": 63, "cohesive_energy_eV_per_atom": 3.14, "band_gap_eV": 0.33, "gap_is_direct": false, "least_direct_gap_eV": 1.31, "density_g_per_cm3": 4.64, "volume_Å3_per_atom": 10.35, "magnetic_order": "none", "dimensions_of_bonding": 3, "is_polar": false, "nearest_neighbours_Å": {"Rh–H": 1.67, "Cu–H": 1.79, "Sr–H": 2.39}, "neighbours": {"Sr": "6 H at 2.39 Å [SrH₆ octahedron, angles 88 to 95°]", "Rh": "6 H at 1.67 Å and 3 Cu at 2.74 Å [RhH₆ octahedron, angles 78 to 102°]", "Cu": "6 H at 1.79 Å and 3 Rh at 2.74 Å", "H": "1 Rh at 1.67 Å, 1 Cu at 1.79 Å and 1 Sr at 2.39 Å"}, "shortest_distances_of_other_pairs_Å": {"Sr–Rh": 3.63, "Sr–Cu": 3.63}, "lowest_mixture_of_other_formulas": [{"formula": "SrRhH5", "space_group": "Pbcm", "share_of_atoms": 0.778, "formation_energy_eV_per_atom": -0.527, "structure_is_by_analogy": true}, {"formula": "Cu", "share_of_atoms": 0.111}, {"formula": "H2", "share_of_atoms": 0.111}], "energy_above_that_mixture_meV_per_atom": 63}, "notes_on_the_results": {"notes": ["With a gap as narrow as this crystal's, r²SCAN can put the wrong valley lowest, as it does in Ge.", "Through its 6 H, Sr shares corners with 6 Rh and 6 Cu. Through its 6 H, Rh shares edges with 3 Cu, and corners with 6 Sr. Through its 6 H, Cu shares edges with 3 Rh, and corners with 6 Sr.", "No moments survive from a start with parallel spins.", "The band gap is indirect, from a point near k = (0, 0, 0.41) to a point near k = (0.32, 0.32, 0.43). The least direct gap lies at a point near k = (0.33, 0.33, 0.37). Here k is in the reciprocal axes of the conventional cell.", "In r²SCAN, a gap as narrow as this crystal's is often half the real one, or less."]}, "run_times": {"relaxation_and_ground_state": ["The learned potential PET-MAD, first guess at the structure, which DFT may not use (9 atoms): 9 s on 4 vCPUs (AMD EPYC).", "r²SCAN single point, 2 runs (9 atoms): 12 s (5×5×5 k-mesh, spin-polarised) and 16 s (8×8×8 k-mesh) on 4 vCPUs (Intel Xeon).", "r²SCAN relaxation (9 atoms, 8×8×8 k-mesh, 7 steps): 15 s on 16 vCPUs (Intel Xeon).", "r²SCAN single point with band energies, 3 runs (9 atoms, 7×7×7 k-mesh): from 17 s (bands at 42 k-points) to 20 s (bands at 166 k-points) on 4 vCPUs (Intel Xeon), summing to 54 s.", "Together these used 10 vCPU-minutes."]}}